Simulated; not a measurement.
{"material": "amorphous Al₃₆Si₂₈Ti₂₂Y₁₄ oxide", "family": "silicate glasses and oxynitrides", "design": {"base": "Al", "second": "Si", "second_percent": 28, "third": "Y", "third_percent": 14, "fourth": "Ti", "fourth_percent": 22, "nitrogen": 0}, "nominal_atomic_percent": {"Al": 13.09, "O": 63.64, "Si": 10.18, "Ti": 8.0, "Y": 5.09}, "method": "One cell of this glass, which learned potentials quenched from the melt and DFT then relaxed. One cell's values scatter about the glass's. Springs kept the hot anions from pairing. So fast a quench leaves more disorder than a real glass has, and the composition may really crystallise or unmix. VASP then calculated the cells in r²SCAN+rVV10 at one k-point, without spin. A cell counts as relaxed if no force is over 0.15 eV/Å. A learned potential proposes how the ions follow a strain or a field, and directions in which it slides are pinned. That can leave one cell's modulus a fifth too high. The moduli are Voigt's averages, an upper bound. Neighbours are counted within 1.32 times the cation's usual distance to its three nearest anions, and their means are over the cations. The mean bond length averages each kind of bond's median. The formation energy is from the elements' crystals and molecules, whose runs had their own cutoff and k-meshes, with no correction. The electrons' responses are plain r²SCAN's. The spectrum is of independent electrons on a finer mesh, with the empty bands raised by HSE06's shift. Tauc's line is fitted where α is 30,000 to 200,000 per cm, and no gap is given where it ends well below the cells' lowest transitions. The index is at 633 nm, from ε∞ in a finite field, with that spectrum's dispersion.", "check_against_measurements": {"summary": "Against measurements on dense films and bulk glasses of oxides and oxynitrides, this method's mean error, and its root-mean-square error in a change, were: density 1% low and 5% (45 cases); Young's modulus 18% low and 21% (29 cases); index 1% high and 3% (34 cases); dielectric constant κ 3% low and 37% (76 cases); Tauc gap 13% low and 23% (31 cases, and 1 with no value). Over amorphous materials of all sorts, they were 1% high and 2% for 50 bond lengths, and 1% high and 13% for 53 coordination numbers. No formation energy or thermal conductivity was compared.", "properties": {"density": {"bar": "met", "least_change_taken_as_resolved": "12%"}, "Young's modulus": {"bar": "missed, with an error in a change of 21% (23% among films), against a bar of 11% and 64% for predicting no change", "least_change_taken_as_resolved": "26%"}, "refractive index": {"bar": "missed, with an error in a change of 4.1% among films, against a bar of 3.5% and 19% for predicting no change", "least_change_taken_as_resolved": "7%"}, "dielectric constant κ": {"bar": "missed, with an error in a change of 37% (45% among films), against a bar of 15% and 90% for predicting no change", "least_change_taken_as_resolved": "45%"}, "Tauc gap": {"bar": "missed, with an error in a change of 23%, against a bar of 9% and 39% for predicting no change", "least_change_taken_as_resolved": "26%"}, "mean bond length": {"bar": "missed, with an error in a change of 2.7% among films, against a bar of 2% and 22% for predicting no change", "least_change_taken_as_resolved": "4%"}, "mean coordination number": {"bar": "missed, with an error in a change of 13% (15% among films), against a bar of 10% and 69% for predicting no change", "least_change_taken_as_resolved": "17%"}}}, "atoms_in_the_cell": {"Al": 13, "O": 63, "Si": 10, "Ti": 8, "Y": 5}, "density_g_per_cm3": 3.429, "youngs_modulus_gpa": 123.277, "mean_coordination": 5.028, "mean_bond_length_angstrom": 1.899, "formation_energy_ev_per_atom": -3.263, "static_dielectric_constant": 10.245, "refractive_index": 1.814, "tauc_gap_ev": 4.487, "bulk_modulus_gpa": 96.471, "shear_modulus_gpa": 47.892, "electronic_dielectric_constant": 3.202, "hse06_gap_between_levels_at_gamma_ev": 4.38, "failures": [], "structure_from_the_learned_potential": {"cubic_cell_side_angstrom": 10.623, "positions_angstrom": {"Al": [[6.329, 1.685, 2.619], [3.586, 6.337, 7.212], [6.303, 4.119, 0.214], [8.882, 9.146, 10.359], [8.903, 2.212, 3.784], [7.474, 4.94, 7.808], [6.363, 6.147, 5.323], [6.004, 6.936, 8.822], [7.282, 4.77, 2.913], [4.363, 8.538, 5.555], [2.263, 3.2, 7.875], [9.064, 0.761, 6.993], [6.024, 9.232, 3.557]], "O": [[5.96, 7.925, 5.136], [7.233, 2.594, 4.316], [9.941, 1.996, 0.531], [8.092, 1.43, 2.249], [7.738, 10.329, 7.395], [0.559, 3.535, 7.676], [5.963, 1.571, 6.582], [9.757, 3.609, 5.372], [2.989, 4.789, 4.374], [9.163, 8.743, 5.859], [5.982, 8.004, 2.295], [10.579, 1.86, 3.326], [3.294, 1.376, 0.222], [2.276, 0.48, 3.684], [4.775, 5.467, 6.184], [7.784, 9.464, 3.689], [6.116, 8.636, 8.018], [6.163, 3.506, 2.141], [3.036, 7.62, 6.179], [10.527, 9.882, 4.086], [4.878, 3.221, 4.921], [2.036, 10.359, 6.197], [5.806, 5.401, 3.776], [9.216, 4.964, 7.714], [1.716, 7.947, 3.568], [7.608, 2.889, 0.009], [0.474, 5.11, 2.786], [3.142, 6.127, 2.275], [0.007, 9.254, 10.159], [1.741, 7.175, 10.063], [1.474, 3.008, 0.949], [2.006, 1.497, 8.416], [4.604, 10.019, 6.453], [7.192, 5.716, 1.387], [5.148, 0.397, 9.185], [8.105, 5.824, 4.391], [8.804, 2.375, 7.485], [3.31, 9.022, 1.184], [8.903, 0.772, 5.193], [6.591, 5.176, 9.273], [8.35, 8.105, 0.988], [8.592, 8.14, 8.864], [2.475, 4.077, 9.449], [3.582, 3.149, 2.295], [2.03, 9.666, 8.813], [0.573, 7.61, 7.905], [0.42, 6.222, 5.049], [6.923, 4.105, 6.39], [4.258, 6.745, 8.721], [7.06, 6.553, 7.118], [2.59, 4.931, 7.017], [4.095, 9.186, 3.935], [8.941, 3.897, 2.852], [6.006, 7.491, 10.482], [4.577, 4.93, 0.73], [8.297, 0.167, 10.417], [5.635, 0.482, 3.731], [5.036, 2.878, 10.155], [3.129, 2.744, 6.39], [10.235, 4.856, 0.092], [0.994, 10.355, 1.835], [5.787, 0.885, 1.126], [10.545, 0.106, 7.614]], "Si": [[0.709, 0.47, 3.252], [6.326, 2.824, 5.633], [6.958, 7.356, 1.194], [1.057, 8.407, 9.254], [8.964, 9.833, 4.628], [3.679, 4.204, 5.754], [9.738, 3.574, 7.019], [4.901, 1.276, 10.507], [1.548, 0.151, 7.654], [8.348, 1.578, 0.579]], "Ti": [[4.419, 4.636, 2.693], [9.786, 5.132, 4.283], [3.285, 3.358, 0.391], [7.869, 8.388, 7.324], [1.84, 6.058, 3.547], [2.638, 9.338, 2.719], [5.87, 10.544, 7.644], [10.481, 3.706, 1.347]], "Y": [[0.623, 5.469, 8.947], [0.879, 8.344, 5.765], [3.891, 0.971, 5.078], [3.81, 7.081, 0.325], [1.154, 0.828, 10.589]]}}, "structure_relaxed_by_dft": {"cubic_cell_side_angstrom": 10.611, "positions_angstrom": {"Al": [[6.335, 1.681, 2.641], [3.577, 6.339, 7.212], [6.299, 4.112, 0.218], [8.888, 9.126, 10.372], [8.902, 2.236, 3.804], [7.465, 4.933, 7.806], [6.35, 6.148, 5.323], [6.009, 6.933, 8.806], [7.269, 4.76, 2.913], [4.348, 8.538, 5.544], [2.262, 3.187, 7.865], [9.05, 0.756, 6.984], [6.012, 9.224, 3.552]], "O": [[5.945, 7.924, 5.125], [7.215, 2.593, 4.31], [9.945, 1.999, 0.535], [8.096, 1.436, 2.261], [7.726, 10.314, 7.385], [0.565, 3.52, 7.627], [5.956, 1.578, 6.595], [9.717, 3.588, 5.342], [2.97, 4.798, 4.377], [9.143, 8.742, 5.849], [5.965, 7.992, 2.29], [10.578, 1.884, 3.33], [3.28, 1.37, 0.231], [2.282, 0.494, 3.663], [4.766, 5.474, 6.181], [7.775, 9.447, 3.666], [6.114, 8.627, 7.993], [6.154, 3.494, 2.145], [3.025, 7.612, 6.165], [10.517, 9.889, 4.082], [4.868, 3.228, 4.914], [2.044, 10.354, 6.159], [5.792, 5.394, 3.778], [9.208, 4.956, 7.689], [1.708, 7.942, 3.566], [7.603, 2.878, 0.011], [0.464, 5.106, 2.782], [3.123, 6.102, 2.259], [0.023, 9.242, 10.14], [1.754, 7.157, 10.035], [1.49, 3.013, 0.982], [2.012, 1.488, 8.4], [4.596, 10.014, 6.446], [7.174, 5.7, 1.386], [5.138, 0.354, 9.204], [8.087, 5.831, 4.384], [8.791, 2.366, 7.49], [3.301, 9.031, 1.16], [8.882, 0.781, 5.185], [6.579, 5.167, 9.27], [8.371, 8.075, 1.018], [8.569, 8.132, 8.88], [2.467, 4.045, 9.441], [3.583, 3.131, 2.304], [2.041, 9.635, 8.764], [0.556, 7.589, 7.882], [0.408, 6.212, 5.046], [6.912, 4.109, 6.386], [4.261, 6.749, 8.712], [7.048, 6.548, 7.121], [2.584, 4.93, 7.026], [4.079, 9.175, 3.923], [8.922, 3.899, 2.85], [6.025, 7.496, 10.462], [4.573, 4.915, 0.726], [8.296, 0.155, 10.433], [5.642, 0.474, 3.753], [5.035, 2.857, 10.156], [3.121, 2.743, 6.375], [10.246, 4.848, 0.087], [0.981, 10.348, 1.829], [5.766, 0.872, 1.161], [10.538, 0.097, 7.577]], "Si": [[0.712, 0.488, 3.244], [6.312, 2.825, 5.633], [6.96, 7.344, 1.197], [1.063, 8.389, 9.226], [8.949, 9.83, 4.61], [3.671, 4.212, 5.752], [9.722, 3.56, 6.995], [4.89, 1.252, 10.517], [1.555, 0.148, 7.623], [8.351, 1.578, 0.592]], "Ti": [[4.409, 4.623, 2.699], [9.765, 5.138, 4.267], [3.285, 3.353, 0.388], [7.872, 8.385, 7.325], [1.835, 6.057, 3.535], [2.632, 9.334, 2.703], [5.857, 10.53, 7.64], [10.487, 3.712, 1.358]], "Y": [[0.623, 5.459, 8.912], [0.873, 8.342, 5.75], [3.874, 0.976, 5.073], [3.821, 7.087, 0.326], [1.143, 0.827, 10.566]]}}, "run_times": ["melt and quench on the learned potential PET-MAD-S 1.6 (with VASP's single points, to correct its pressure), 6 runs (99 atoms): 7,253 to 11,744 s each on 4 vCPUs (AMD EPYC).", "r²SCAN+rVV10 relaxation in VASP, 6 runs (99 atoms): 243 to 1,991 s each on 16 vCPUs (AMD EPYC, Intel Xeon).", "r²SCAN response to a field in VASP, 4 runs (99 atoms): 758 to 2,874 s each on 16 vCPUs (AMD EPYC, Intel Xeon).", "r²SCAN+rVV10 force constants in VASP, 4 runs (99 atoms): 534 to 2,534 s each on 16 vCPUs (AMD EPYC).", "r²SCAN+rVV10 elastic constants in VASP, 6 runs (99 atoms): 659 to 1,482 s each on 16 vCPUs (AMD EPYC, Intel Xeon).", "HSE06 levels in VASP, 4 runs (99 atoms): 120 to 239 s each on 16 vCPUs (AMD EPYC, Intel Xeon).", "r²SCAN optical spectrum in VASP, 4 runs (99 atoms): 450 to 830 s each on 16 vCPUs (AMD EPYC, Intel Xeon)."]}